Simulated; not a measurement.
{"formula": "NbNiTe5", "space_group": "Cmcm", "property": "electric field gradients and quadrupole couplings", "method": {"name": "r²SCAN+rVV10", "program": "our DFT code", "known_error": "In our tests on 74 crystals, 83 quadrupole couplings of various elements lay typically 10% from the measured ones, and within 25% four times in five, though small ones can be far off."}, "notes": ["The gradients are for atoms at rest. Vzz is the tensor's principal value of largest size. A coupling is the size of eQVzz/h, for the isotope's tabulated quadrupole moment Q (Stone, IAEA, INDC(NDS)-0833, 2021). A site's number counts its element's sites in the structure's order.", "Spin–orbit coupling is left out, which can move the gradients at and beside Te. In our tests it moved some heavy elements' by next to nothing, and Bi's in Bi₂Se₃ by over half.", "The gradient at Ni is less sure than the known error says. In our repeats of gradients over 0.3 × 10²¹ V/m² that passed our other checks, our DFT code's and VASP's sizes differed by over a quarter at 17 of 48 sites of Ni and 12 of 44 of Ir, against 4% of all others."], "caution": "Some of these results are doubtful; see the notes after them.", "structure": {"cell": {"a": 3.683, "b": 13.386, "c": 15.109}, "sites": [["Ni", "4a", 0, 0, 0], ["Nb", "4c", 0, 0.4891, 0.25], ["Te", "4c", 0, 0.8293, 0.25], ["Te", "8f", 0, 0.1006, 0.1441], ["Te", "8f", 0, 0.3957, 0.0743]], "relaxed_in": "r²SCAN+rVV10", "starting_structure": "a calculated one from the Materials Project"}, "values": {"sites": {"Ni": {"Vzz_1e21_V_per_m2": 0.89, "asymmetry": 0.66, "isotope": "61Ni", "quadrupole_coupling_size_MHz": 3.49, "highest_NQR_line_MHz": 1.87}, "Nb": {"Vzz_1e21_V_per_m2": -2.93, "asymmetry": 0.7, "Vzz_axis": "along c", "isotope": "93Nb", "quadrupole_coupling_size_MHz": 22.7, "highest_NQR_line_MHz": 3.63}, "Te1": {"Vzz_1e21_V_per_m2": -20.5, "asymmetry": 0.2}, "Te2": {"Vzz_1e21_V_per_m2": 18.3, "asymmetry": 0.32}, "Te3": {"Vzz_1e21_V_per_m2": -21.4, "asymmetry": 0.36}}}, "ground_state": {"method": "r²SCAN+rVV10", "program": "our DFT code", "energy_above_hull_meV_per_atom": 0, "magnetic_order": "none"}, "notes_on_the_results": {"notes": ["By Löwdin's projections, Nb's d orbitals hold 4.32 electrons, and dxy + dx²−y² − (dxz + dyz)/2 − dz² is −0.13, with z along the axis of Vzz. These counts move charge from anions to cations, so they compare only between sites with like neighbours, and to about 0.03 electron. A positive imbalance makes Vzz more positive, but uneven p orbitals, which aren't counted, often outweigh it.", "At Ni, Te1, Te2 and Te3, a coarser mesh of k-points may change the gradient by up to a quarter, or by 0.04 × 10²¹ V/m² where it is small."]}, "run_times": {"this_property": ["Our DFT code, r²SCAN+rVV10 single point with electric field gradients, 2 runs (14 atoms): 19 s (324 k-points) and 26 s (576 k-points) on 16 vCPUs (AMD EPYC).", "Our DFT code, r²SCAN+rVV10 single point (14 atoms, 324 k-points): 30 s on 16 vCPUs (AMD EPYC).", "Together these used 20 vCPU-minutes."]}}